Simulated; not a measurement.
{"formula": "C13H18N4O2S", "space_group": "P-1", "property": "spin–orbit splittings at the band edges", "method": {"name": "r²SCAN with spin–orbit coupling", "program": "dft", "known_error": "In our tests on 11 semiconductors with no atom heavier than tellurium, r²SCAN's split-off energies were typically 5% under the measured ones (in Carrier and Wei, arXiv:cond-mat/0403409), while its gaps are usually too narrow, and its spin splittings have had only one test against measurement (Sakano et al., arXiv:1205.3005)."}, "notes": ["The bands, and so the gap, were made self-consistent with spin–orbit coupling, with no atom moved.", "The crystal has an inversion, which with time reversal keeps every level twofold, so no band's spins are split.", "Coordinates of k are in the reciprocal axes of the conventional cell.", "The remaining notes are on the crystal's structure and ground state.", "In a crystal of molecules, the gap in r²SCAN+rVV10 was typically 35 to 45% narrower than by G₀W₀ in our tests."], "values": {"r²SCAN_gap_without_the_coupling_eV": 3.54, "r²SCAN_gap_with_the_coupling_eV": 3.54, "valence_top_at": "zone-boundary point k = (0.5, 0.5, 0)", "conduction_bottom_at": "zone-boundary point k = (0.5, 0, 0.5)", "valence_spin_splitting_meV": 0, "valence_spin_splitting_coefficient_α_eV_Å": 0, "conduction_spin_splitting_meV": 0, "conduction_spin_splitting_coefficient_α_eV_Å": 0}, "structure": {"cell": {"a": 7.439, "b": 9.208, "c": 11.617, "alpha": 80.27, "beta": 71.31, "gamma": 72.91}, "sites": [["C", "2i", 0.0315, 0.2864, 0.4481], ["C", "2i", 0.0762, 0.3206, 0.5464], ["C", "2i", 0.0662, 0.6668, 0.3414], ["C", "2i", 0.1542, 0.7345, 0.5382], ["C", "2i", 0.1909, 0.7879, 0.64], ["C", "2i", 0.187, 0.9518, 0.6317], ["C", "2i", 0.2396, 0.0378, 0.1277], ["C", "2i", 0.244, 0.4637, 0.8464], ["C", "2i", 0.2476, 0.9262, 0.0515], ["C", "2i", 0.2509, 0.6863, 0.3251], ["C", "2i", 0.2784, 0.4507, 0.0504], ["C", "2i", 0.2947, 0.7213, 0.4239], ["C", "2i", 0.3582, 0.266, 0.3214], ["H", "2i", 0.0296, 0.6449, 0.2638], ["H", "2i", 0.0449, 0.023, 0.623], ["H", "2i", 0.0973, 0.1215, 0.144], ["H", "2i", 0.1556, 0.4023, 0.1022], ["H", "2i", 0.2205, 0.3335, 0.5364], ["H", "2i", 0.2106, 0.5088, 0.6738], ["H", "2i", 0.2131, 0.9799, 0.7115], ["H", "2i", 0.2365, 0.6458, 0.9256], ["H", "2i", 0.2611, 0.9812, 0.2145], ["H", "2i", 0.2897, 0.5325, 0.1036], ["H", "2i", 0.3538, 0.0973, 0.0819], ["H", "2i", 0.2973, 0.9803, 0.5493], ["H", "2i", 0.3669, 0.3789, 0.3326], ["H", "2i", 0.3599, 0.6782, 0.2366], ["H", "2i", 0.4173, 0.1828, 0.3876], ["H", "2i", 0.4132, 0.3587, 0.0337], ["H", "2i", 0.4421, 0.2347, 0.2296], ["H", "2i", 0.4464, 0.2569, 0.6713], ["O", "2i", 0.1603, 0.2657, 0.3355], ["O", "2i", 0.4696, 0.7455, 0.4149], ["N", "2i", 0.2231, 0.5545, 0.7437], ["N", "2i", 0.2178, 0.7047, 0.7365], ["N", "2i", 0.2501, 0.5312, 0.9368], ["N", "2i", 0.2553, 0.836, 0.9909], ["S", "2i", 0.2595, 0.2752, 0.8528]], "relaxed_in": "r²SCAN+rVV10", "starting_structure": "a measured one from the Crystallography Open Database"}, "ground_state": {"method": "r²SCAN+rVV10", "program": "dft", "energy_above_hull_meV_per_atom": 223, "magnetic_order": "none"}, "notes_on_the_results": {"notes": ["Without the coupling, neither edge is a threefold level that lies clear of the other bands, so no split-off energy is given.", "The remaining notes are on the crystal's structure and ground state.", "Its volume ends 7% smaller than in the measured structure from which it began. The calculation leaves out thermal and zero-point expansion."]}, "run_times": {"this_property": ["r²SCAN single point, 2 runs (76 atoms): 10 s (18 k-points) and 17 s (60 k-points) on 16 vCPUs (AMD EPYC).", "r²SCAN single point with band energies, 3 runs (76 atoms, 18 k-points): from 29 s (bands at 30 k-points) to 71 s (bands at 82 k-points) on 16 vCPUs, summing to 2.2 min.", "r²SCAN+SOC single point with band energies (76 atoms, 18 k-points, with a search for the band edges over many further k-points): 62 s on 16 vCPUs (Intel Xeon).", "Together these used 59 vCPU-minutes."]}}